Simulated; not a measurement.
{"formula": "TlCu2TaS4", "space_group": "Ama2", "property": "Raman spectrum", "method": {"name": "harmonic modes at Γ, from force constants, Born charges and Raman tensors by perturbation theory in r²SCAN, with Placzek's formula for a powder's areas at 532 nm and 300 K, off resonance", "program": "The DFT code, with our own scripts for the modes, their symmetries and their areas", "known_error": "In our tests on 40 insulators, half of 110 measured Raman lines were met within 1.4%, and nine in ten within 7%; the line of largest area was the one that is measured strongest in 8 of 10 crystals (whose spectra we took from memory), and no efficiency was set against a measured one."}, "notes": ["Strongest means of largest area. Widths aren't calculated, and a narrow line may stand taller.", "A mode whose frequency is imaginary or zero has no Raman strength.", "Only a few kinds of bond are examined in naming a mode's motion, so it may also stretch others.", "Polar modes are given at their transverse frequencies, with only the Raman area that is scattered within about 15 cm⁻¹ of those. Their longitudinal and oblique waves scatter at other frequencies, and are left out of the lines, the total and the shares.", "A negative frequency is an imaginary one.", "Copper's filled 3d levels lie too high in r²SCAN, which often makes the gap far too narrow, so the electrons' response may be several times too large.", "The vibrations are calculated without spin–orbit coupling, which can shift them with such heavy atoms.", "Stability away from Γ wasn't calculated.", "The remaining notes are on the crystal's structure and ground state.", "r²SCAN puts Cu's and Ag's filled d levels too high, so such a compound's gap is typically 0.6 to 1.1 eV too narrow, and can close.", "With spin–orbit coupling a gap in r²SCAN is usually too narrow, so it needn't be nearer the real one than the gap without."], "caution": "Some of these results are doubtful; see the notes after them.", "values": {"lines_allowed_by_symmetry": 45, "strongest_line_cm-1": 432, "strongest_line_percent_of_area": 19, "strongest_line_efficiency_1e-9_per_cm_per_sr": 720, "total_efficiency_1e-9_per_cm_per_sr": 3800, "lines": [{"frequency_cm-1": -19, "symmetry": "B1", "area_percent_of_strongest": null, "kinetic_energy_and_motion": "Tl 60%, S 21%"}, {"frequency_cm-1": -7, "symmetry": "A2", "area_percent_of_strongest": null, "kinetic_energy_and_motion": "Tl 93%"}, {"frequency_cm-1": 22, "symmetry": "B2", "area_percent_of_strongest": null, "kinetic_energy_and_motion": "Tl 100%"}, {"frequency_cm-1": 23, "symmetry": "A1", "area_percent_of_strongest": null, "kinetic_energy_and_motion": "Tl 68%"}, {"frequency_cm-1": 31, "symmetry": "A1", "area_percent_of_strongest": null, "kinetic_energy_and_motion": "Tl 99%"}, {"frequency_cm-1": 37, "symmetry": "B2", "area_percent_of_strongest": null, "kinetic_energy_and_motion": "Tl 64%"}, {"frequency_cm-1": 46, "symmetry": "B1", "area_percent_of_strongest": null, "kinetic_energy_and_motion": "Cu 51%, S 42%"}, {"frequency_cm-1": 49, "symmetry": "A2", "area_percent_of_strongest": null, "kinetic_energy_and_motion": "S 52%, Ta 24%, Cu 18%"}, {"frequency_cm-1": 54, "symmetry": "B2", "area_percent_of_strongest": 75, "kinetic_energy_and_motion": "Ta 50%, S 27%, Cu 18%"}, {"frequency_cm-1": 77, "symmetry": "A1", "area_percent_of_strongest": 25, "kinetic_energy_and_motion": "Cu 62%, S 22%, Ta 16%"}, {"frequency_cm-1": 84, "symmetry": "A2", "area_percent_of_strongest": "<1", "kinetic_energy_and_motion": "Cu 69%, S 17%"}, {"frequency_cm-1": 89, "symmetry": "A2", "area_percent_of_strongest": 5, "kinetic_energy_and_motion": "Cu 55%, S 43%"}, {"frequency_cm-1": 89, "symmetry": "B2", "area_percent_of_strongest": "<1", "kinetic_energy_and_motion": "Cu 80%, S 17%"}, {"frequency_cm-1": 90, "symmetry": "B1", "area_percent_of_strongest": 16, "kinetic_energy_and_motion": "Cu 67%, S 25%"}, {"frequency_cm-1": 97, "symmetry": "A1", "area_percent_of_strongest": 17, "kinetic_energy_and_motion": "Cu 42%, Ta 37%, S 21%"}, {"frequency_cm-1": 114, "symmetry": "B1", "area_percent_of_strongest": 5, "kinetic_energy_and_motion": "S 66%, Cu 17%, Ta 16%"}, {"frequency_cm-1": 120, "symmetry": "B2", "area_percent_of_strongest": 6, "kinetic_energy_and_motion": "Cu 64%, Ta 28%"}, {"frequency_cm-1": 123, "symmetry": "A1", "area_percent_of_strongest": 17, "kinetic_energy_and_motion": "Cu 52%, Ta 41%"}, {"frequency_cm-1": 124, "symmetry": "A2", "area_percent_of_strongest": 2, "kinetic_energy_and_motion": "Ta 42%, S 37%, Cu 20%"}, {"frequency_cm-1": 161, "symmetry": "B1", "area_percent_of_strongest": 4, "kinetic_energy_and_motion": "Cu 58%, S 25%, Ta 17%"}, {"frequency_cm-1": 175, "symmetry": "B2", "area_percent_of_strongest": 2, "kinetic_energy_and_motion": "Cu 73%, S 15%"}, {"frequency_cm-1": 183, "symmetry": "A1", "area_percent_of_strongest": 9, "kinetic_energy_and_motion": "Cu 66%, Ta 20%"}, {"frequency_cm-1": 184, "symmetry": "B2", "area_percent_of_strongest": 5, "kinetic_energy_and_motion": "Cu 70%, Ta 18%"}, {"frequency_cm-1": 192, "symmetry": "B1", "area_percent_of_strongest": 1, "kinetic_energy_and_motion": "S 62%, Cu 38%; stretches Cu–S"}, {"frequency_cm-1": 193, "symmetry": "A2", "area_percent_of_strongest": 43, "kinetic_energy_and_motion": "S 83%, Cu 17%; stretches Cu–S"}, {"frequency_cm-1": 209, "symmetry": "A1", "area_percent_of_strongest": 11, "kinetic_energy_and_motion": "S 81%; stretches Cu–S"}, {"frequency_cm-1": 210, "symmetry": "B2", "area_percent_of_strongest": "<1", "kinetic_energy_and_motion": "S 74%, Cu 18%; stretches Cu–S"}, {"frequency_cm-1": 217, "symmetry": "B2", "area_percent_of_strongest": "<1", "kinetic_energy_and_motion": "S 80%, Cu 19%; stretches Cu–S"}, {"frequency_cm-1": 221, "symmetry": "A1", "area_percent_of_strongest": 25, "kinetic_energy_and_motion": "S 88%; stretches Cu–S"}, {"frequency_cm-1": 235, "symmetry": "B1", "area_percent_of_strongest": 3, "kinetic_energy_and_motion": "S 80%, Cu 20%; stretches Cu–S"}, {"frequency_cm-1": 243, "symmetry": "A2", "area_percent_of_strongest": 1, "kinetic_energy_and_motion": "S 83%, Cu 16%; stretches Cu–S"}, {"frequency_cm-1": 255, "symmetry": "A1", "area_percent_of_strongest": 3, "kinetic_energy_and_motion": "S 79%, Cu 18%; stretches Cu–S"}, {"frequency_cm-1": 257, "symmetry": "B1", "area_percent_of_strongest": 1, "kinetic_energy_and_motion": "S 78%, Cu 21%; stretches Cu–S"}, {"frequency_cm-1": 264, "symmetry": "B2", "area_percent_of_strongest": "<1", "kinetic_energy_and_motion": "S 86%; stretches Cu–S"}, {"frequency_cm-1": 270, "symmetry": "B2", "area_percent_of_strongest": "<1", "kinetic_energy_and_motion": "S 90%; stretches Cu–S"}, {"frequency_cm-1": 282, "symmetry": "A2", "area_percent_of_strongest": 20, "kinetic_energy_and_motion": "S 97%; stretches Cu–S"}, {"frequency_cm-1": 282, "symmetry": "A1", "area_percent_of_strongest": 42, "kinetic_energy_and_motion": "S 99%; stretches Cu–S"}, {"frequency_cm-1": 398, "symmetry": "A1", "area_percent_of_strongest": 19, "kinetic_energy_and_motion": "S 83%, Ta 15%; stretches Ta–S"}, {"frequency_cm-1": 398, "symmetry": "B2", "area_percent_of_strongest": 7, "kinetic_energy_and_motion": "S 82%, Ta 16%; stretches Ta–S"}, {"frequency_cm-1": 412, "symmetry": "B1", "area_percent_of_strongest": 6, "kinetic_energy_and_motion": "S 81%, Ta 18%; stretches Ta–S"}, {"frequency_cm-1": 412, "symmetry": "A2", "area_percent_of_strongest": 3, "kinetic_energy_and_motion": "S 81%, Ta 18%; stretches Ta–S"}, {"frequency_cm-1": 416, "symmetry": "A1", "area_percent_of_strongest": 21, "kinetic_energy_and_motion": "S 82%, Ta 17%; stretches Ta–S"}, {"frequency_cm-1": 422, "symmetry": "B2", "area_percent_of_strongest": 11, "kinetic_energy_and_motion": "S 80%, Ta 18%; stretches Ta–S"}, {"frequency_cm-1": 428, "symmetry": "B2", "area_percent_of_strongest": 26, "kinetic_energy_and_motion": "S 98%; stretches Ta–S"}, {"frequency_cm-1": 432, "symmetry": "A1", "area_percent_of_strongest": 100, "kinetic_energy_and_motion": "S 96%; stretches Ta–S"}], "optical_modes_by_where_symmetry_allows_them": {"Raman": "9A2", "Raman and infrared": "13A1 + 9B1 + 14B2"}, "mean_electronic_permittivity": 6.01}, "structure": {"cell": {"a": 7.418, "b": 18.394, "c": 5.521}, "sites": [["Tl", "4b", 0.25, 0.1815, 0], ["Cu", "4a", 0, 0, 0.2265], ["Cu", "4b", 0.25, 0.394, 0.2084], ["Ta", "4b", 0.25, 0.3885, 0.7079], ["S", "4b", 0.25, 0.2909, 0.4539], ["S", "4b", 0.25, 0.493, 0.4715], ["S", "8c", 0, 0.106, 0.4525]], "relaxed_in": "r²SCAN", "starting_structure": "a measured one from the Crystallography Open Database"}, "ground_state": {"method": "r²SCAN", "program": "dft", "energy_above_hull_meV_per_atom": 0, "magnetic_order": "none"}, "notes_on_the_results": {"notes": ["Its lines under 50 cm⁻¹ aren't counted among the strongest, in the shares or in the efficiencies. They lie close to the laser's own line, and their areas go nearly as the inverse square of an unsure frequency. As calculated, and in percent of the strongest line above 50 cm⁻¹, those areas are 84 at 22, 133 at 23, 66 at 31, 37 at 37, 11 at 46 and 41 at 49 cm⁻¹.", "The line at 54 cm⁻¹ is 75% as strong as the strongest, so the calculation's error could make them change places.", "In the vibration at 432 cm⁻¹, with the largest move of an atom taken as 0.1 Å, the first-order changes of length include +0.02 to +0.11 Å for Ta–S (2.28 to 2.32 Å long, and changing most at 2.28) and 0.00 to +0.04 Å for Cu–S (2.32 to 2.33 Å long).", "For the three strongest lines above 50 cm⁻¹, the sites with at least 15% of the kinetic energy are: S1 (57%) and S3 (36%) in the A1 line at 432 cm⁻¹; Ta (50%) and Cu2 (16%) in the B2 line at 54 cm⁻¹; S3 (79%) and Cu2 (15%) in the A2 line at 193 cm⁻¹. An element's sites are numbered in the structure's order.", "With a least direct gap of only 2.03 eV in r²SCAN, the Raman strengths are rough, and in our test a gap of 1.2 eV gave ZnO the wrong strongest line. They grow fast as a gap narrows, so any error in the gap shows in them, and a laser of 2.33 eV that is near the real gap, or above it, gives other strengths, by resonance.", "The lowest frequency is too near zero to tell whether the crystal would distort, since for such a vibration a real one under 20 cm⁻¹ can't be told from an imaginary one."]}, "run_times": {"this_property": ["r²SCAN DFPT Γ-point phonons, permittivity and Born charges with their ground state (16 atoms, 48 k-points, further k-points of its own for the field's response): 6.7 min on 4 vCPUs (Intel Xeon 6975P-C).", "r²SCAN DFPT Γ-point phonons with their ground state (16 atoms, 162 k-points): 8 s on one H100 GPU.", "r²SCAN DFPT Raman tensors and χ⁽²⁾ with their ground state (16 atoms, 48 k-points, further k-points of its own for the field's response): 2.6 min on 16 vCPUs (AMD EPYC).", "Together these used 69 vCPU-minutes and 8 s of an H100."]}}